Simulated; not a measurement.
{"formula": "La2Zr2O7", "space_group": "Fd-3m", "property": "the elastic constants, and the bulk, shear and Young's moduli", "method": {"name": "small strains, starting from the crystal as relaxed in PBEsol", "program": "our DFT code", "run_in": "PBEsol", "as_run": ["Our DFT code strained the relaxed crystal, in PBEsol."], "in_general": "The cell is strained slightly along each independent direction, its atoms are relaxed, and the elastic constants are read from the stresses, in the ground state's own method and magnetic order. The moduli are Hill's means for a dense polycrystal at 0 K. They say how a perfect crystal gives at first, and nothing of when it yields or breaks. Our DFT code, VASP or ABINIT gives the forces and stresses, and our own scripts fit the constants to them. Outside our DFT code they also relax the atoms, and they correct VASP's stress for its cutoff."}, "notes": ["Our DFT code strained the relaxed crystal, in PBEsol."], "structure": {"origin_choice": 2, "cell": {"a": 10.737}, "sites": [["La", "16c", 0, 0, 0], ["Zr", "16d", 0.5, 0.5, 0.5], ["O", "8a", 0.125, 0.125, 0.125], ["O", "48f", 0.4172, 0.125, 0.125]], "relaxed_in": "PBEsol", "starting_structure": "a measured one from the Crystallography Open Database"}, "values": {"bulk_modulus_in_GPa": 169, "shear_modulus_in_GPa": 88, "Young's_modulus_in_GPa": 224}, "notes_on_the_results": {"notes": ["Elastic constants in GPa (atoms relaxed under strains of about 1%): C₁₁ = 279, C₁₂ = 114, C₄₄ = 91.6.", "A polycrystal, by Hill's mean: bulk modulus 169 GPa, shear modulus 87.7 GPa, Young's modulus 224 GPa, Poisson's ratio 0.28."]}, "run_times": {"this_calculation": ["Our DFT code, PBEsol relaxation in a fixed cell for the elastic constants, 2 runs (22 atoms, 4×4×4 k-mesh, 3 steps): 8 to 12 s each on 16 vCPUs."]}}